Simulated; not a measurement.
{"formula": "KAgMoBr6", "space_group": "C2/c", "property": "band gap", "method": {"name": "HSE06, without phonons or spin–orbit coupling", "program": "dft", "known_error": "In our one test on a magnet of a 4d or 5d metal HSE06's gap was about 2 eV wider than the measured one, and in 44 magnetic insulators of 3d metals it missed by 0.7 eV on average."}, "notes": ["Whether the gap is direct is judged in the zone of the magnetic cell, which is twice as large as the crystal's primitive cell and folds its bands.", "An atomic sphere holds only a third to three quarters of a 4d or 5d ion's spin.", "The remaining notes are on the crystal's structure and ground state.", "r²SCAN+U+rVV10 can choose the wrong magnetic order, or give one to a crystal that really has none."], "caution": "The crystal's structure or ground state is in some doubt; see the notes after the results.", "structure": {"cell": {"a": 7.112, "b": 11.626, "c": 14.016, "beta": 92.12}, "sites": [["K", "4a", 0, 0, 0], ["Ag", "4e", 0, 0.3239, 0.25], ["Mo", "4e", 0, 0.6598, 0.25], ["Br", "8f", 0.1287, 0.4911, 0.3614], ["Br", "8f", 0.1595, 0.1961, 0.8672], ["Br", "8f", 0.1936, 0.1666, 0.3481]], "relaxed_in": "r²SCAN+U+rVV10 (U = 2.7 eV on Mo)", "starting_structure": "a calculated one from the Alexandria database"}, "values": {"band_gap_eV": 0.62, "gap_type": "direct", "least_direct_gap_eV": 0.62, "sizes_of_the_largest_moments_within_atomic_spheres_μB": {"Mo": 2.12, "Ag": 0.29, "Br": 0.12}}, "ground_state": {"method": "r²SCAN+U+rVV10", "program": "dft", "energy_above_hull_meV_per_atom": 59, "band_gap_eV": 0.34, "magnetic_order": "antiferromagnetic"}, "notes_on_the_results": {"notes": ["The remaining notes are on the crystal's structure and ground state.", "The crystal's relaxation began in space group P-31c with 18 atoms in the primitive cell, and didn't keep that symmetry.", "Against the structure on which the magnetic orders were first compared, the lowest one's relaxation strains the crystal by up to 3.9% and shifts atoms by up to 0.24 Å.", "The gap in r²SCAN+U+rVV10 may be too narrow, but a U on Mo or W can also open a gap in a crystal that is really a metal."]}, "run_times": {"this_property": ["HSE06 single point with band energies, 2 runs (36 atoms, 4 k-points, bands at 7 k-points, spin-polarised): 93 s to 1.8 min each on 32 vCPUs (Intel Xeon).", "PBEsol+U single point, 6 runs (36 atoms, 4 k-points, spin-polarised): 27 to 42 s each on 4 vCPUs (Intel Xeon), summing to 3.6 min.", "PBEsol+U search for the lowest filling of the orbitals (36 atoms, 4 k-points, spin-polarised, light settings): 39 s on 4 vCPUs (Intel Xeon).", "Together these used 2.0 vCPU-hours."]}}